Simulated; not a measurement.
{"formula": "ZrAu3", "space_group": "Pmmn", "property": "orbital make-up of the electronic states", "method": {"name": "r²SCAN, with Löwdin's projections of the states", "program": "our DFT code", "known_error": "In our tests on 61 crystals, our DFT code and VASP agreed within 0.05 eV on a centre and 1 point on a share nine times in ten, but another choice of orbitals often changes a share by 10 to 60% of itself, and typically moves a centre by 0.1 eV, or by 0.3 for an early metal's d and 0.7 for a metal's p."}, "notes": ["Our DFT code projects the states on free atoms' orbitals, made orthogonal by Löwdin's method, and our own script averages over energy, so counts and shares are approximate.", "A shell's centre is the mean energy of the middle 80% of its filled states, over all its element's atoms, and its marks are the means around their 10% and 90% points. Its count includes its share of the bonds, so a formally empty shell has one too.", "Energies are from the Fermi level, and states are counted down to −12 eV, or −17 for Zr 4d. A shell may have gaps between its marks, so its centre is a mean and needn't be a level. Weight in a distant band can pull a mark far out, and the centre too.", "Densities of states are of both spins, and are converged to about 5%, except beside narrow peaks and in dips. Those at the Fermi level are averaged over about 0.1 eV, so beside a steep edge they take in its tail.", "The rest of the states lies in shells that aren't named, such as most elements' outer s, or in no orbital, as between the atoms. Most metals' empty p shells aren't projected on, so their neighbours' counts and shares take in part of that weight.", "These states are calculated without spin–orbit coupling, which would split Au 5d."], "structure": {"origin_choice": 2, "cell": {"a": 4.841, "b": 6.13, "c": 4.923}, "sites": [["Zr", "2a", 0.25, 0.25, 0.1612], ["Au", "2b", 0.25, 0.75, 0.1601], ["Au", "4e", 0.25, 0.5032, 0.6647]], "relaxed_in": "r²SCAN", "starting_structure": "a calculated one from the Materials Project"}, "values": {"filled_shells": {"Zr 4d": {"electrons_per_atom": 3.1, "centre_eV": -3.0, "lower_mark_eV": -6.7, "upper_mark_eV": -0.3}, "Au 5d": {"electrons_per_atom": 9.6, "centre_eV": -5.01, "lower_mark_eV": -6.7, "upper_mark_eV": -3.2}}, "states_at_the_fermi_level_per_eV_per_atom": 0.49, "mean_states_per_eV_per_atom_in_ranges_from_the_fermi_level": {"−1.5 to 0 eV": 0.42, "−0.3 to 0 eV": 0.46, "0 to 0.3 eV": 0.46, "0 to 1.5 eV": 0.47}, "shares_at_the_fermi_level_percent": {"Zr 4d": 60, "Au 5d": 14, "the rest": 26}, "states_at_the_fermi_level_per_eV_per_atom_of_its_element": {"Zr 4d": 1.18, "Au 5d": 0.092}}, "ground_state": {"method": "r²SCAN", "program": "our DFT code", "energy_above_hull_meV_per_atom": 0, "magnetic_order": "none"}, "notes_on_the_results": {"notes": ["Within 1.5 eV of the Fermi level the density of states, per eV and atom and averaged over about 0.1 eV, is highest (0.98) at the upper end of that range. Within 1.5 eV of the Fermi level it is lowest (0.28) at +0.75 eV."]}, "run_times": {"this_property": ["Our DFT code, r²SCAN single point with density of states (8 atoms, 336 k-points, 2,156-point k-mesh for the density of states): 16 s on 16 vCPUs (AMD EPYC)."]}}